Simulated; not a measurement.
{"molecule": "Al(OSiH3)", "what": "The cross section and rate for the ionisation of (siloxo)aluminium by electrons, with its polarisability, in the gas", "formula": "H3AlOSi", "ligands": {"OSiH3": "siloxo"}, "about": "Each species is calculated as one molecule in vacuum, in its lowest form found. Molecules are chosen to fill series, and some have never been made.", "series": ["The ions of M(OSiH3), in the gas", "The ions of AlX, in the gas", "The ions of AlHₙ(OSiH3), in the gas", "The ions of AlMeₙ(OSiH3), in the gas", "The ions of AlClₙ(OSiH3), in the gas"], "method": {"structure": "The lowest form found of the neutral, a singlet, from starts that the learned potential OrbMol-v2 proposed. It was relaxed in ωB97X-D3(BJ), in PySCF.", "cross_section": "The binary-encounter-Bethe (BEB) model of Kim and Rudd (Phys. Rev. A 50, 3954), a formula with no fitted constant, on the binding and kinetic energies of Hartree–Fock orbitals from PySCF 2.15.1. Those are in def2-TZVP. The level with the largest share (96%) of the orbital that ωB97X-D3(BJ)'s ion lacks is moved to ωB97M-V's vertical ionisation energy, as is any that lies above that, and the others keep Hartree–Fock's energies, which are often too deep. The rates depend strongly on those levels, so they're rougher than the peak. It's the total over all the ions that a collision gives, but leaves out excitation followed by autoionisation. Orbitals of like energies are listed together. Atoms beyond Ne have that basis uncontracted, and SBKJC core potentials, after Huo and Kim (Chem. Phys. Lett. 319, 576). Ionisation from those cores is left out.", "on_G₀W₀'s_levels": "The same sum, on ωB97X-D3(BJ)'s orbitals in that basis, with their binding energies from PySCF's G₀W₀ (density-fitted, by analytic continuation), and with no level moved. Each estimates a band of the photoelectron spectrum, without spin–orbit coupling, though beyond about 20 eV a real band often breaks up into satellites. Levels that DFT puts deeper than 40 eV only keep DFT's energies, and are marked so. A level's make-up is Löwdin's, in the free atoms' orbitals.", "dipole_and_polarisability": "ωB97M-V without its VV10 term, in PySCF, with all electrons in x2c-TZVPPall and diffuse functions. The polarisability is the electronic part alone, from the dipole in small static fields."}, "checks_against_measurements": ["On 13 measured peak cross sections of main-group molecules (etchants, CO2 and halides of Si, Ga, Ge and Sn), BEB on Hartree–Fock's levels is off by a mean of 1.54 Å² (20.6%), and it misses the limits that were set beforehand (20% in values, 50% in their differences, and 85% of those with the right sign). Its mean signed error is -9.8%, and its largest is 3.71 Å². Its differences between related molecules are 38% off, and 10 of the 11 that are clearly not zero have the right sign. On those 13, BEB on G₀W₀'s levels is off by 22.7%, and misses the limits too. On 7 more (alcohols, oxides of nitrogen and C2H2), which are too few to judge, the two are off by 12.5% and 20.6%, or 16.1% and 19.5% with a rough value for SiMe4.", "The rates, and the cross sections away from the peak, aren't checked.", "On 240 measured photoelectron bands up to 20 eV, of 50 small closed-shell molecules with no metal (matched in order), G₀W₀ is off by a mean of 0.24 eV (1.6%) and at most 1.0 eV, which passes the limit of 3% that was set beforehand. On 58 measured first bands of closed shells, many with heavy atoms, G₀W₀ is off by a mean of 0.15 eV (1.3%) and at most 0.5 eV, which passes the limit of 3% that was set beforehand. Radicals' aren't checked.", "On 16 measured polarisabilities (of hydrides, halides, three metallocenes and OsO4), ωB97M-V is off by a mean of 0.31 Å³ (3.6%), which passes the limit of 6% that was set beforehand, as do its trends. It had no case like this one, so this counts as unchecked."], "vertical_ionisation_energy_eV": {"ωB97M-V": 9.2, "PBE0-D3(BJ)": 9.02, "r²SCAN-D4": 8.86, "B2GP-PLYP-D3(BJ)": 9.0, "CCSD(T)": 9.12}, "Hartree–Fock_orbitals_[binding_eV,kinetic_eV,electrons]": [[8.7, 10.2, 2, "moved to the ionisation energy"], [12.3, 27.4, 4], [15.0, 41.3, 4], [16.5, 30.9, 2], [20.2, 29.9, 2], [35.5, 72.3, 2], [558.9, 794.4, 2]], "BEB_cross_section_Å²": {"10 eV": 0.223, "12 eV": 0.778, "15 eV": 1.94, "20 eV": 3.99, "30 eV": 6.61, "50 eV": 8.31, "70 eV": 8.46, "100 eV": 7.98, "200 eV": 6.08, "500 eV": 3.47, "1000 eV": 2.08}, "its_peak": {"eV": 64, "Å²": 8.48}, "BEB_rate_coefficient_for_Maxwellian_electrons_m³_per_s": {"kT = 2 eV": {"value": 3.9e-16, "with_the_methods'_highest_and_lowest_ionisation_energies": [3.9e-16, 4.8e-16]}, "kT = 3 eV": {"value": 2.7e-15, "with_the_methods'_highest_and_lowest_ionisation_energies": [2.7e-15, 3.1e-15]}, "kT = 5 eV": {"value": 1.5e-14, "with_the_methods'_highest_and_lowest_ionisation_energies": [1.5e-14, 1.6e-14]}, "kT = 10 eV": {"value": 6.9e-14, "with_the_methods'_highest_and_lowest_ionisation_energies": [6.9e-14, 7.2e-14]}}, "on_G₀W₀'s_levels": {"G₀W₀_levels_[binding_eV,kinetic_eV,electrons,make-up]": [[9.2, 12.3, 2, "75% Al 3s"], [11.6, 32.8, 4, "45% H 1s, 37% O 2p"], [13.7, 36.3, 4, "54% O 2p, 24% Si 3p"], [15.3, 34.2, 2, "43% O 2p, 26% H 1s"], [18.5, 26.4, 2, "38% O 2p, 31% Si 3s"], [30.0, 72.7, 2, "78% O 2s"], [522.5, 793.8, 2, "100% O 1s", "DFT's"]], "BEB_cross_section_Å²": {"10 eV": 0.218, "12 eV": 0.814, "15 eV": 2.17, "20 eV": 4.44, "30 eV": 7.22, "50 eV": 9.04, "70 eV": 9.18, "100 eV": 8.65, "200 eV": 6.58, "500 eV": 3.74, "1000 eV": 2.24}, "its_peak": {"eV": 63, "Å²": 9.22}, "BEB_rate_coefficient_for_Maxwellian_electrons_m³_per_s": {"kT = 2 eV": 4.2e-16, "kT = 3 eV": 2.9e-15, "kT = 5 eV": 1.7e-14, "kT = 10 eV": 7.6e-14}, "agreement": "Its first level, at 9.17 eV, is within 1% of ωB97M-V's vertical ionisation energy. Its peak is 9% above that on Hartree–Fock's levels, and its rate at kT = 3 eV is 8% above theirs."}, "in_ωB97M-V": {"dipole_moment_D": 0.66, "mean_polarisability_Å³": 10.2}, "atoms_in_ωB97X-D3(BJ)_Å": "Al 0.000 0.000 0.000; Si 0.618 3.240 0.447; O 0.318 1.652 0.227; H -0.586 4.041 0.108; H 0.981 3.502 1.863; H 1.740 3.676 -0.421", "run_times": ["ωB97X-D3(BJ) relaxations of a neutral species, with its vibrations, and its single points in four functionals and with spin–orbit coupling, and its ions at that structure, its Hartree–Fock orbitals and its dipole in small fields, in PySCF (6 atoms): 176 s on 4 vCPUs (AMD EPYC).", "ωB97X-D3(BJ) single points of a neutral and its cation, with the neutral's Hartree–Fock orbitals and G0W0 levels, in PySCF (6 atoms): 28 s on 4 vCPUs (Intel Xeon)."]}